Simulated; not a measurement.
{"formula": "Ru2Rh5Pt5", "space_group": "C2/m", "property": "Bader charges", "method": {"name": "r²SCAN, with Bader's analysis of the density", "program": "our DFT code", "known_error": "In our tests on over 100 crystals, our DFT code's and VASP's mean charges of an element differed by 0.01 e in the median, and by about 0.3 e at most, in perchlorates, where our DFT code's match a calculation with all the electrons."}, "notes": ["Sites are numbered by element in the order of the structure's list, and are given only where an element's atoms differ by 0.05 e or more.", "A Bader charge is not an oxidation state: in a salt it's usually smaller, and in an alloy it also counts how the atoms share the space.", "Our own script averages the atoms' charges, and gives any maximum of the density on a bond between two like atoms of a non-metal or metalloid to those atoms.", "Electrons between the atoms, as in an electride, count as an atom's unless the density has a maximum there.", "The values leave out spin–orbit coupling.", "The remaining notes are on the crystal's structure and ground state.", "The magnetic orders were compared without spin–orbit coupling, which is strong on Ru, and can change which is lowest.", "r²SCAN can give a metal moments that are too large, or that the real one lacks, and can choose the wrong order."], "structure": {"cell": {"a": 11.58, "b": 3.855, "c": 8.634, "beta": 116.5}, "sites": [["Ru", "4i", 0.0848, 0, 0.7476], ["Rh", "2a", 0, 0, 0], ["Rh", "4i", 0.1665, 0, 0.4988], ["Rh", "4i", 0.2557, 0, 0.2538], ["Pt", "2d", 0, 0.5, 0.5], ["Pt", "4i", 0.333, 0, 0.9984], ["Pt", "4i", 0.4175, 0, 0.7483]], "relaxed_in": "r²SCAN", "starting_structure": "a calculated one from the Alexandria database"}, "values": {"mean_charges_e": {"Ru": 0.43, "Rh": 0.1, "Pt": -0.27}, "charges_of_unlike_sites_e": {"Rh1": 0.14, "Rh2": 0.09, "Rh3": 0.1, "Pt1": -0.31, "Pt2": -0.26, "Pt3": -0.28}, "mean_basin_volumes_Å3": {"Ru": 13.2, "Rh": 13.6, "Pt": 15.6}}, "ground_state": {"method": "r²SCAN", "program": "our DFT code", "energy_above_hull_meV_per_atom": 30, "magnetic_order": "antiferromagnetic"}, "run_times": {"this_property": ["Our DFT code, r²SCAN single point with Bader charges (12 atoms, 525 k-points, spin-polarised): 5.2 min on 16 vCPUs (Intel Xeon)."]}}